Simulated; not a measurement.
{"formula": "BaAu2O4", "space_group": "I4_1/a", "property": "Seebeck coefficient against doping and temperature", "of": {"carriers": "electrons"}, "method": {"name": "Boltzmann equation at a constant relaxation time, on r²SCAN's bands with spin–orbit coupling", "program": "The DFT code and BoltzTraP2 26.3.1"}, "notes": ["BoltzTraP2 interpolated the bands from 107 k-points that symmetry leaves distinct, and misses further points near the edges by about 1 meV.", "Each mass is that of one parabolic band with as many electrons and the same conductivity or Seebeck coefficient.", "The values without an axis are for grains of all orientations side by side.", "While one sign of carrier conducts, the coefficient depends on how the relaxation time changes with energy, and not on its length. The second set of values has scattering in proportion to the density of states, which in doped crystals missed measurements by more, nearly always falling short, and sometimes had the wrong sign.", "Doping only moves the Fermi level in the static crystal's bands, which is crude at 10²¹ per cm³. Phonon drag and polarons are left out, and whether the crystal can be so doped or so heated isn't calculated.", "The remaining notes are on the crystal's structure and ground state.", "In our tests on compounds of Rh, Ir, Pd, Pt or Au with oxygen or a halogen, the gap in r²SCAN was typically 30 to 50% narrower than HSE06's, which may itself be too wide."], "caution": "Some of these results are doubtful; see the notes after them.", "structure": {"origin_choice": 2, "cell": {"a": 6.472, "c": 10.27}, "sites": [["Ba", "4a", 0, 0.25, 0.125], ["Au", "8d", 0, 0, 0.5], ["O", "16f", 0.1491, 0.0153, 0.3291]], "relaxed_in": "r²SCAN", "starting_structure": "a measured one from the Crystallography Open Database"}, "values": {"net_doping_per_cm3": [1e+18, 1e+19, 1e+20, 1e+21], "seebeck_coefficient_microvolt_per_K": {"300 K": [-737, -539, -342, -152], "600 K": [-795, -596, -398, -199], "900 K": [-823, -626, -428, -229]}, "seebeck_coefficient_with_scattering_by_density_of_states_microvolt_per_K": {"300 K": [-688, -490, -296, -126], "600 K": [-799, -601, -404, -218], "900 K": [-848, -652, -454, -260]}, "seebeck_coefficient_by_axis_microvolt_per_K": {"a": {"300 K": [-727, -529, -331, -137], "600 K": [-775, -576, -378, -177], "900 K": [-808, -612, -414, -216]}, "c": {"300 K": [-754, -556, -359, -175], "600 K": [-820, -621, -423, -225], "900 K": [-838, -641, -443, -242]}}, "conductivity_over_relaxation_time_1e18_per_ohm_m_s": {"300 K": [0.0046, 0.046, 0.45, 4.1], "600 K": [0.0034, 0.034, 0.34, 3.2], "900 K": [0.0028, 0.028, 0.28, 2.7]}, "conductivity_over_relaxation_time_by_axis_1e18_per_ohm_m_s": {"a": {"300 K": [0.0044, 0.044, 0.43, 3.8], "600 K": [0.0029, 0.028, 0.28, 2.5], "900 K": [0.0022, 0.022, 0.21, 2.0]}, "c": {"300 K": [0.0051, 0.051, 0.51, 4.8], "600 K": [0.0046, 0.046, 0.46, 4.5], "900 K": [0.0042, 0.042, 0.42, 4.1]}}, "undoped_seebeck_coefficient_microvolt_per_K": {"900 K": 144}, "undoped_seebeck_coefficient_with_scattering_by_density_of_states_microvolt_per_K": {"900 K": 96}, "undoped_seebeck_coefficient_by_axis_microvolt_per_K": {"a": {"900 K": 176}, "c": {"900 K": 110}}, "undoped_conductivity_over_relaxation_time_1e18_per_ohm_m_s": {"900 K": 0.00019}, "undoped_conductivity_over_relaxation_time_by_axis_1e18_per_ohm_m_s": {"a": {"900 K": 0.00015}, "c": {"900 K": 0.00027}}, "undoped_carriers_of_each_sign_per_cm3": {"900 K": 3e+16}, "fermi_level_above_the_conduction_band_bottom_eV": {"300 K": [-0.16, -0.1, -0.04, 0.03], "600 K": [-0.38, -0.26, -0.14, -0.01], "900 K": [-0.61, -0.43, -0.25, -0.06]}, "conductivity_mass_in_electron_masses": {"300 K": [6.1, 6.1, 6.2, 6.8], "600 K": [8.2, 8.2, 8.3, 8.9], "900 K": [9.9, 9.9, 10, 11]}, "seebeck_mass_in_electron_masses": {"300 K": [6.6, 6.6, 6.6, 6.2], "600 K": [5.2, 5.2, 5.1, 4.8], "900 K": [4.3, 4.3, 4.3, 4.1]}, "highest_power_factor_over_relaxation_time_1e10_W_per_m_K2_s": {"300 K": 9.7, "600 K": 13, "900 K": 14}, "doping_at_that_power_factor_per_cm3": {"300 K": 8e+20, "600 K": 1e+21, "900 K": 1e+21}, "seebeck_coefficient_at_that_power_factor_microvolt_per_K": {"300 K": -174, "600 K": -199, "900 K": -229}, "gap_of_these_bands_eV": 1.75}, "ground_state": {"method": "r²SCAN", "program": "dft", "energy_above_hull_meV_per_atom": 0, "magnetic_order": "none"}, "notes_on_the_results": {"notes": ["The electrons are so heavy that they may hop rather than move in bands, which the calculation assumes.", "The bands have a gap of 1.75 eV, against a gap of 1.84 eV without spin–orbit coupling.", "Within 0.3 eV of their bottom, the conduction bands have minima at a point near k = (0, 0, 0.47) (2 valleys). Here k is in the reciprocal axes of the conventional cell. Valleys with a barrier of under 15 meV between them count as one.", "The undoped values hang on the gap, and the coefficient above all on the assumption that electrons and holes have the same relaxation time. At 900 K they hold only for a perfect crystal, since a real one's defects can outnumber so few carriers. At 900 K the coefficient can be tens of μV/K off, since the sums count no state over 18 kT from the Fermi level. At 300 and 600 K the gap is too wide for the sums to give them.", "The highest power factor is sought among the dopings of 10¹⁷ to 10²¹ per cm³ that give the coefficient the carriers' own sign, and leave the Fermi level within 0.5 eV of the gap. At 600 and 900 K it is still rising at one of those limits."], "on_the_method": {"known_error": "In our only tests with gaps over 1 eV in r²SCAN, on three oxides and TiCoSb, whose gaps reach 2.2 eV, it fell short of all 14 measured coefficients, typically by a third."}}, "run_times": {"this_property": ["r²SCAN+SOC single point with band energies, 2 runs (14 atoms, 4×4×4 k-mesh): 29 s (bands at 34 k-points) and 33 s (bands at 101 k-points) on 16 vCPUs.", "BoltzTraP2, band interpolation and Boltzmann transport (14 atoms, 11 bands, 107 irreducible k-points): 4 s on 4 vCPUs (AMD EPYC).", "BoltzTraP2, band interpolation and search for valleys (14 atoms, 11 bands, 107 irreducible k-points): 3 s on 4 vCPUs (AMD EPYC).", "Together these used 17 vCPU-minutes."]}}